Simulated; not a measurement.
{"formula": "HfO2", "space_group": "Pca2_1", "property": "point defect", "of": {"defect": "Mo on Hf's site"}, "method": {"name": "HSE06 supercell at one k-point, with the atoms relaxed from where r²SCAN left them after a search in PBEsol, and corrected for its size, with r²SCAN's changes of energy in a larger supercell of 192 atoms", "program": "VASP 6.6.1, with our DFT code for the band gap and the permittivities, and pydefect 0.10.1 for the correction", "known_error": "Twelve levels of V to Ni in five semiconductors, none an oxide or halide, lay 0.2 eV too near the valence band on average and up to 0.75; those tests had no larger supercell, no relaxation in the hybrid and no 4d or 5d guest. This method failed a later check on impurities of many sorts, though it would have passed without the cases in Ge. It missed 11 of 52 measured levels, and we allowed at most a fifth. With each missed one put at a band edge, it was off by 17% of the gap on average, and a guess of mid-gap by 24%. That leaves out 54 more, which it hadn't settled or hadn't been run for. Of the 33 in hosts other than Ge it missed 2, and was off by 9%, against that guess's 24%."}, "notes": ["Charges from +2 to −4 were calculated, in a supercell of 96 atoms whose images lie 10.5 Å apart. There, at one mean-value k-point, away from Γ, VASP relaxed 61 defect structures with PBEsol, and then, with r²SCAN, the best at each charge that the defect held. A relaxation stops, often at its first step in the second functional, once it is predicted to gain under 4 meV more in the first or 8 meV in the second, and that gain is counted. One that runs out of steps may have up to 50 meV left. The size correction (after Kumagai and Oba) uses a static permittivity of 19 to 24 by axis.", "VASP then relaxed the perfect cell and seven of the defect's structures in HSE06, on the same lattice. The perfect cell's atoms moved by up to 0.01 Å, which gained 0.02 eV, and the defect's structures were given the same moves beforehand. The valence-band top is the perfect cell's highest level, moved by r²SCAN's step from its k-point to the true top, and the gap of 6.1 eV is HSE06's by our DFT code. These values leave out spin–orbit coupling, which narrows the ground state's gap by 0.05 eV.", "Where Mo has a partly filled d or f shell, its levels are less sure, since its starting structures and spins come from semilocal functionals, and a hybrid too can misplace such a shell.", "Each charge's spin was chosen at a k-point that splits degenerate levels, and in PBEsol unless another came close there, so a higher one may be the true one. Only the nearest neighbours are listed, so longer bonds may be left out.", "The remaining notes are on the crystal's structure and ground state.", "The gap in r²SCAN is typically 20 to 30% too narrow, by our tests."], "caution": "Some of these results are doubtful; see the notes after them.", "values": {"host_band_gap_eV": 6.08, "stable_charges": [2, 1, 0, -1, -2, -3, -4], "transition_levels": [{"charges": "+2/+1", "above_valence_band_eV": 2.11, "below_conduction_band_eV": 3.97}, {"charges": "+1/0", "above_valence_band_eV": 2.46, "below_conduction_band_eV": 3.63}, {"charges": "0/-1", "above_valence_band_eV": 3.81, "below_conduction_band_eV": 2.27}, {"charges": "-1/-2", "above_valence_band_eV": 5.3, "below_conduction_band_eV": 0.78}, {"charges": "-2/-3", "above_valence_band_eV": 5.42, "below_conduction_band_eV": 0.66}, {"charges": "-3/-4", "above_valence_band_eV": 5.46, "below_conduction_band_eV": 0.62}], "capture_of_a_carrier": {"charge_before": 1, "captures": "electron", "zero_phonon_line_eV": 3.63, "relaxation_energy_eV": 1.04, "mean_phonon_energy_meV": 79, "huang_rhys_factor": 13.2, "classical_barrier_to_nonradiative_capture_eV": 1.61, "emission_peak_if_radiative_eV": 2.59, "emission_width_at_300_K_eV": 0.71}}, "structure": {"cell": {"a": 5.247, "b": 5.031, "c": 5.06}, "sites": [["Hf", "4a", 0.0325, 0.233, 0], ["O", "4a", 0.133, 0.43, 0.3602], ["O", "4a", 0.2321, 0.9611, 0.7499]], "relaxed_in": "r²SCAN", "starting_structure": "a calculated one from the Materials Project"}, "ground_state": {"method": "r²SCAN", "program": "our DFT code", "energy_above_hull_meV_per_atom": 20, "magnetic_order": "none"}, "notes_on_the_results": {"notes": ["With r²SCAN, VASP also relaxed the states that are stable or nearly so in a larger supercell, of 192 atoms whose images lie 14.3 Å apart, and corrected them likewise. That changed their energies by +0.03 eV at +2, −0.01 eV at +1, 0.00 eV at 0, 0.00 eV at −1, +0.04 eV at −2, +0.08 eV at −3 and +0.06 eV at −4. HSE06 wasn't run in that cell, and its energies at those charges are given the same changes.", "As the Fermi level rises through the gap, the defect's charge goes from +2 to +1, then 0, then −1, then −2, then −3, then −4. (+2/+1) lies 2.11 eV above the valence-band top and 3.97 eV below the conduction-band bottom. (+1/0) lies 2.46 eV above the valence-band top and 3.63 eV below the conduction-band bottom. (0/−1) lies 3.81 eV above the valence-band top and 2.27 eV below the conduction-band bottom. (−1/−2) lies 5.30 eV above the valence-band top and 0.78 eV below the conduction-band bottom. (−2/−3) lies 5.42 eV above the valence-band top and 0.66 eV below the conduction-band bottom. (−3/−4) lies 5.46 eV above the valence-band top and 0.62 eV below the conduction-band bottom.", "Counting from the valence-band top, the study from r²SCAN's energies, in the same gap, has (+2/+1) at 2.31 eV; (+1/0) at 2.60 eV; (0/−1) at 3.89 eV; (−1/−2) at 5.15 eV; (−2/−3) at 5.26 eV; (−3/−4) at 5.41 eV.", "At a charge of +2, it has 7 O at 1.77 to 2.23 Å, where Hf had 7 O at 2.03 to 2.25 Å. At a charge of +1, with one unpaired electron and 89% of the atoms' spin on one Mo, it has 7 O at 1.91 to 2.23 Å, where Hf had 7 O at 2.03 to 2.25 Å. At a charge of 0, with two unpaired electrons and 93% of the atoms' spin on one Mo, it has 7 O at 2.03 to 2.29 Å, where Hf had 7 O at 2.03 to 2.25 Å. At a charge of −1, with three unpaired electrons and 92% of the atoms' spin on one Mo, it has 6 O at 2.06 to 2.31 Å, where Hf had 7 O at 2.03 to 2.25 Å (of which 1 O is now 2.72 Å away). At a charge of −2, with two unpaired electrons and 89% of the atoms' spin on one Mo, it has 6 O at 2.08 to 2.26 Å, where Hf had 7 O at 2.03 to 2.25 Å (of which 1 O is now 2.98 Å away), and lies 0.4 Å off the site.", "The defect's own relaxation in HSE06 gained 0.05 eV at +2, 0.01 eV at +1, 0.02 eV at 0, 0.01 eV at −1, 0.02 eV at −2, 0.03 eV at −3 and 0.03 eV at −4.", "At a charge of +1 the defect can capture an electron from the conduction-band bottom, which frees 3.63 eV. The atoms then move, by 1.8 amu^½ Å in mass-weighted distance, and give 1.04 eV to phonons, so the emission peaks at 2.59 eV. Of that relaxation, 0.32 eV is the correction for the cell's size, mostly for the ions' polarisation beyond it. The motion and its forces are only those within the cell. By the forces that set off that motion, the phonons' mean energy is 79 meV, and so the Huang–Rhys factor is 13. That makes the band 0.67 eV wide at half its height in the cold, and 0.71 eV at 300 K. The two states' parabolas cross 1.6 eV up, which is the classical barrier to capture without light. Any error in HSE06's gap passes into these energies. Stiff modes rule the phonons' mean energy, so the Huang–Rhys factor is a lower bound. This isn't the light of a transition within Mo's own d or f shells, which wasn't calculated. In our one test, HSE06 put the emission of C in GaN 0.6 eV too low.", "The charges −2 and −3 are stable by 0.06 eV at most, which is within this method's error, so they may not all be stable. HSE06 often makes so wide a gap too narrow, by a few tenths of an eV or, in the widest, by over 2 eV, so levels may lie further from one edge or both than is given, and one just inside the true gap may be missed.", "The functionals r²SCAN, HSE06 and DD-RSH-CAM agree that this defect can turn positive (a donor level) or negative (an acceptor level), but not on its charges: in r²SCAN and HSE06 it is stable at a charge of +2, +1, 0, −1, −2, −3 and −4; in DD-RSH-CAM at +2, +1, 0, −1, −2 and −4. A level counts here however deep it is, and needn't dope the crystal. Further charges may be stable in DD-RSH-CAM. Of the levels that can be compared, (0/−1) differs most: r²SCAN, HSE06 and DD-RSH-CAM put it 64%, 63% and 59% of the way up their gaps, and differ by 5% of the gap. These results aren't independent: each hybrid starts from r²SCAN's structures and spins and tries no other charge, and r²SCAN takes HSE06's band edges.", "Across a series of dopants on Hf's site in this crystal, r²SCAN, HSE06 and DD-RSH-CAM mostly agree on the trend of the levels that all three give as values. Among 10 dopants, 29 pairs of those levels have the same charges and lie at least 5% of the gap apart in some functional, and all three put 26 of these pairs in the same order. That leaves out any level that one of them doesn't settle, on which they may agree less. On whether a dopant can turn positive, negative, both or neither anywhere in the gap, they agree for 10 of the 10 whose stable charges all three give.", "The remaining notes are on the crystal's structure and ground state.", "The crystal lies 20 meV per atom above another structure of this formula, a measured one (COD 1528988) in space group P2_1/c."]}, "run_times": {"this_property": ["Our DFT code, r²SCAN single point (12 atoms, 96 k-points): 13 s on 4 vCPUs (AMD EPYC).", "Our DFT code, HSE06 single point with band energies (12 atoms, 36 k-points, bands at 10 k-points): 60 s on 16 vCPUs (AMD EPYC).", "Our DFT code, r²SCAN single point with band energies (12 atoms, 128 k-points, bands at 4 k-points): 17 s on 4 vCPUs (AMD EPYC).", "Our DFT code, r²SCAN DFPT Γ-point phonons, permittivity and Born charges with their ground state (12 atoms, 96 k-points, further k-points of its own for the field's response): 32 s on 16 vCPUs (AMD EPYC).", "pydefect, finite-size charge corrections, 64 runs: 2 to 3 s each on 4 vCPUs, summing to 2.5 min.", "Its runs, timed or not, include those on the perfect crystal, and the semilocal search for the defect's structures."]}}